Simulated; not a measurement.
{"formula": "Sc2IrAuC", "space_group": "P4/mmm", "property": "plasma frequency and Fermi velocity", "method": {"name": "r²SCAN", "program": "The DFT code and BoltzTraP2 26.3.1", "known_error": "In our tests on 28 metals, its plasma frequencies missed the measured ones by 13% in the median and were mostly too high, most of all in the magnets Fe and FeSn, at 1.7 and 2.6 times the measured."}, "notes": ["BoltzTraP2 interpolated the bands from 236 irreducible k-points. The sums over the Fermi surface are at 300 K, without spin–orbit coupling. The plasma frequency is Drude's, unscreened. All electrons are taken to have one mean free path λ, which isn't calculated. Correlations that make electrons heavier are left out."], "values": {"plasma_frequency_eV": 4.0, "rms_fermi_velocity_1e5_m_per_s": 6.2, "resistivity_times_mean_free_path_1e-16_ohm_m2": 20.7, "lowest_plasma_frequency_eV": 3.58, "highest_plasma_frequency_eV": 4.2, "resistivity_times_mean_free_path_along_best_axis_1e-16_ohm_m2": 19.5, "resistivity_times_mean_free_path_along_worst_axis_1e-16_ohm_m2": 23.4}, "structure": {"cell": {"a": 4.611, "c": 3.827}, "sites": [["Sc", "2e", 0, 0.5, 0.5], ["Ir", "1a", 0, 0, 0], ["Au", "1c", 0.5, 0.5, 0], ["C", "1b", 0, 0, 0.5]], "relaxed_in": "r²SCAN", "starting_structure": "a calculated one from the Alexandria database"}, "ground_state": {"method": "r²SCAN", "program": "dft", "energy_above_hull_meV_per_atom": 82, "magnetic_order": "none"}, "notes_on_the_results": {"notes": ["The plasma frequency is 4.20 eV in the ab plane and 3.58 along c, with a root mean square of 4.00. On their own k-mesh, these sums have 0.26 states per eV and atom at the Fermi level.", "The resistivity times λ is 19.5 × 10⁻¹⁶ Ω m² in the ab plane and 23.4 along c, with a harmonic mean of 20.7."]}, "run_times": {"this_property": ["r²SCAN single point with band energies, 3 runs (5 atoms, 504 k-points): from 10 s (bands at 100 k-points) to 26 s (bands at 320 k-points) on 4 vCPUs (Intel Xeon), summing to 47 s.", "BoltzTraP2, band interpolation and Boltzmann transport, 2 runs (5 atoms, 6 bands): 9 s (100 irreducible k-points) and 10 s (236 irreducible k-points) on 4 vCPUs (AMD EPYC).", "Together these used 4.4 vCPU-minutes."]}}